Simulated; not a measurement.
{"formula": "Bi2Te2O5(TeO3)2", "space_group": "P2_1/c", "property": "point defect", "of": {"defect": "Sb on Te's site", "site": ["Te", "4e", 0.1827, 0.6431, 0.0722]}, "method": {"name": "r²SCAN supercell at one k-point, searched from several starting structures in PBEsol, corrected for its size, and set against HSE06's band edges", "program": "VASP 6.6.1, with our DFT code for the band edges and the permittivity, and pydefect 0.10.1 for the correction", "known_error": "Twenty donors' levels were 0.15 eV from measured ones on average, but the seven deeper than 0.1 eV were 0.4 off and the worst 1.4; formation energies were 0.5 eV off for Schottky and Frenkel pairs, nearly all in halides, and a like calculation of neutral oxygen vacancies was 0.8 eV off."}, "notes": ["Only the nearest neighbours are listed, so longer bonds may be left out. In such a compound of Bi, HSE06's gap may be too wide as well as too narrow, and the levels' depths err with it. The edges' error also passes into the formation energies of charged states, and of those with a shallow or localised carrier.", "The remaining notes are on the crystal's structure and ground state.", "Without spin–orbit coupling, the gap in r²SCAN of a compound of Pb, Bi or Po can be far wider than the real one, as it is in PbTe and Bi₂Te₃.", "With spin–orbit coupling a gap in r²SCAN is usually too narrow, so it needn't be nearer the real one than the gap without."], "caution": "The crystal's structure or ground state is in some doubt; see the notes after the results.", "structure": {"cell": {"a": 7.019, "b": 8.015, "c": 19.64, "beta": 105.76}, "sites": [["Bi", "4e", 0.143, 0.1183, 0.0778], ["Bi", "4e", 0.347, 0.6106, 0.915], ["Te", "4e", 0.0351, 0.1643, 0.2542], ["Te", "4e", 0.1827, 0.6431, 0.0722], ["Te", "4e", 0.3395, 0.1197, 0.926], ["Te", "4e", 0.4874, 0.0846, 0.7424], ["O", "4e", 0.0571, 0.6762, 0.9702], ["O", "4e", 0.0637, 0.6466, 0.3444], ["O", "4e", 0.0991, 0.0717, 0.958], ["O", "4e", 0.2062, 0.5226, 0.7666], ["O", "4e", 0.2077, 0.154, 0.7493], ["O", "4e", 0.2439, 0.169, 0.3925], ["O", "4e", 0.321, 0.6544, 0.5836], ["O", "4e", 0.3673, 0.519, 0.0373], ["O", "4e", 0.3856, 0.6033, 0.1885], ["O", "4e", 0.4616, 0.1724, 0.0218], ["O", "4e", 0.4765, 0.224, 0.6649]], "relaxed_in": "r²SCAN", "starting_structure": "a measured one from the Crystallography Open Database"}, "values": {"host_band_gap_eV": 4.07, "stable_charges": [1, -1], "transition_levels": [{"charges": "+1/-1", "above_valence_band_eV": 1.72, "below_conduction_band_eV": 2.34}], "formation_energy_with_fermi_level_at_valence_band_top_eV": {"+1": -0.6, "-1": 2.85}, "formation_energy_with_fermi_level_in_mid_gap_eV": 0.82, "growth_for_these_energies": {"favours_the_defect": "most", "chemical_potentials_from_elements_at_0_K_eV": {"Sb": -1.5, "Te": 0.0}, "in_equilibrium_with": ["elemental Te", "solid TeO₂ from the Materials Project", "solid BiSbO₄ from the Materials Project"]}}, "ground_state": {"method": "r²SCAN", "program": "our DFT code", "energy_above_hull_meV_per_atom": 0, "magnetic_order": "none"}, "notes_on_the_results": {"notes": ["Charges from +1 to −1 were calculated, in a supercell of 136 atoms whose images lie 10.7 Å apart. There, at one mean-value k-point, away from Γ, VASP relaxed nine defect structures with PBEsol, and then, with r²SCAN, the best at each charge that the defect held. A relaxation stops, often at its first step in the second functional, once it is predicted to gain under 4 meV more in the first or 8 meV in the second, and that gain is counted. One that runs out of steps may have up to 50 meV left. The size correction (after Kumagai and Oba) uses a static permittivity of 25 to 30 by axis. Of three sites it is on the one that is lowest at a charge of −1, by 0.00 and 0.07 eV in PBEsol. Its other charges were started only there, and on another site its levels may differ. Of the four sites that Te has, only three were calculated.", "Aligned by the mean electrostatic potential, HSE06's valence-band top lies 0.50 eV below r²SCAN's, and its conduction-band bottom 0.27 eV above r²SCAN's, whose gap is 3.30 eV with the supercell's settings. These values leave out spin–orbit coupling, which narrows the ground state's gap by 0.27 eV. Unless it is said below, a deep level stays put while those edges move, so its depth changes by that edge's shift.", "The level (+1/−1) takes more than one electron at once (negative U), and there the charge 0 lies 0.49 eV higher with its hole self-trapped (and its self-interaction taken out).", "At a charge of −1, it has 3 O at 1.98 to 2.07 Å, where Te had 3 O at 1.87 to 1.97 Å. At a charge of +1, it has 6 O at 1.94 to 2.17 Å, where Te had 3 O at 1.87 to 1.97 Å, and lies 0.4 Å off the site, and 3 O atoms have moved 0.7 to 0.9 Å off their sites.", "The following capture's numbers are only for information, and aren't settled, since one of its two states is never stable. At a charge of 0 the defect can capture an electron from the conduction-band bottom, which frees 2.83 eV. The atoms then move, by 5.0 amu^½ Å in mass-weighted distance, and give 1.01 eV to phonons, so the emission peaks at 1.82 eV. Of that relaxation, 0.22 eV is the correction for the cell's size, mostly for the ions' polarisation beyond it. The motion and its forces are only those within the cell. By the forces that set off that motion, the phonons' mean energy is 57 meV, and so the Huang–Rhys factor is 18. That makes the band 0.57 eV wide at half its height in the cold, and 0.63 eV at 300 K. The two states' parabolas cross 0.82 eV up, which is the classical barrier to capture without light. Any error in HSE06's gap passes into these energies. This capture is at the level (0/−1), 1.23 eV above the valence-band top and 2.83 eV below the conduction-band bottom. That isn't among the levels above, since the state at a charge of 0 misses being stable by 0.49 eV where it comes nearest. In that state the hole traps itself. 34% of its orbital is on one Sb, with 37% in all on three O nearby. The Sb's 4 bonds to O, of 1.98 to 2.52 Å, shorten by between 0.05 and 0.35 Å. At one O, the angle between its two bonds opens from 127° to 139°.", "With the Fermi level at the valence-band top, the formation energy is 1.61 eV at a charge of 0. By these runs that charge is never stable.", "O₂ is taken as no richer than at 1000 K and 1 bar, and all else is at 0 K. With the Fermi level less than 0.60 eV above the valence-band top, or less than 1.22 eV below the conduction-band bottom, its energy is below zero, so it would form until it had pushed the Fermi level back.", "The remaining notes are on the crystal's structure and ground state.", "The ground state's band edges weren't searched for again with spin–orbit coupling, so its gap with that may be too wide."]}, "run_times": {"this_property": ["Our DFT code, r²SCAN single point (68 atoms, 12 k-points): 15 s on 16 vCPUs (AMD EPYC).", "Our DFT code, HSE06 single point with band energies (68 atoms, 4 k-points, bands at 3 k-points): 6.6 min on 32 vCPUs (AMD EPYC).", "Our DFT code, r²SCAN single point with band energies (68 atoms, 24 k-points, bands at 4 k-points): 29 s on 16 vCPUs (AMD EPYC).", "Our DFT code, r²SCAN DFPT Γ-point phonons, permittivity and Born charges with their ground state (68 atoms, 12 k-points, further k-points of its own for the field's response): 11 min on 16 vCPUs (AMD EPYC).", "Our DFT code, r²SCAN DFPT Γ-point phonons with their ground state (68 atoms, 40 k-points): 42 min on 16 vCPUs (AMD EPYC).", "pydefect, finite-size charge corrections, 18 runs: 2 to 10 s each on 4 vCPUs (AMD EPYC), summing to 75 s.", "Its runs, timed or not, include those on the perfect crystal, and any on an element, but not those behind its hull of competing phases."]}}